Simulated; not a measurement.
{"formula": "U3Si", "space_group": "I4/mcm", "property": "relaxed structure and ground state", "method": {"name": "MS2", "program": "VASP 6.6.1", "in_general": "The crystal is relaxed with density functional theory in VASP, a plane-wave PAW code, using MS2, a meta-GGA functional, with spin. DFT starts from a learned potential's guess (PET-MAD or PET-OMat) where that lies near the starting structure, and from the starting structure too where the guess goes far. A few collinear magnetic orders are tried wherever a moment survives, and the relaxation keeps the starting symmetry unless such an order lowers it. All this is at 0 K, for perfectly ordered crystals, without zero-point energy, spin–orbit coupling, a Hubbard U or long-range dispersion forces. VASP gives the energies, forces and stresses, and our own optimiser moves the atoms and the cell, with the stress corrected for the finite cutoff. In our tests, runs on one structure settled in states up to 0.17 eV per atom apart, and volumes were up to 8% too small.", "caveats": ["Spin–orbit coupling, which is left out, splits the 5f bands of uranium, and DFT can miss strong correlation in them, so the real states at the Fermi level may be quite different."]}, "notes": ["Uranium has no stable isotope, so this crystal is radioactive."], "structure": {"cell": {"a": 5.87, "c": 8.422}, "sites": [["U", "4b", 0, 0.5, 0.25], ["U", "8h", 0.2176, 0.7176, 0], ["Si", "4a", 0, 0, 0.25]], "relaxed_in": "MS2", "starting_structure": "a measured one from the Crystallography Open Database", "before_relaxation": {"space_group": "I4/mcm", "cell": {"a": 6.033, "c": 8.69}, "sites": [["U", "4b", 0, 0.5, 0.25], ["U", "8h", 0.226, 0.726, 0], ["Si", "4a", 0, 0, 0.25]]}}, "values": {"volume_Å3_per_atom": 18.13, "density_g_per_cm3": 16.99, "formation_energy_eV_per_atom": -0.139, "band_gap_eV": 0.0, "magnetic_order": "none"}, "measured": ["Measured at an unlisted temperature: a = 6.033 Å and c = 8.690 Å (Kimmel and Nadiv, Acta Crystallographica B 31, 1351, 1975; COD 2106537). The relaxed volume is 8.2% smaller. In the measured cell, the relaxed fractional coordinates put every atom within 0.08 Å of its measured place."], "notes_on_the_results": {"notes": ["Relaxed U₃Si: space group I4/mcm, 8 atoms in the primitive cell, 18.13 Å³ per atom, 16.99 g/cm³", "Neighbours: U1 has 8 U (4 at 2.77 and 4 at 3.15 Å) and 4 Si at 2.93 Å [cuboctahedron]. U2 has 9 U (8 at 2.77 to 3.15 and 1 at 3.61 Å) and 4 Si at 2.97 Å. Si has 12 U (4 at 2.93 and 8 at 2.97 Å) [cuboctahedron].", "Formation energy: −0.139 eV per atom, from α-U (space group Cmcm) and Si (space group Fd-3m).", "Magnetism: no moments. No lower state came from starting with parallel spins.", "Band gap (MS2): none, so it is a metal. The density of states at the Fermi level, averaged over about 0.1 eV, is 1.99 per eV per atom. Spin–orbit coupling, which is left out, splits the 5f bands of uranium, and DFT can miss strong correlation in them, so the real states at the Fermi level may be quite different."]}, "run_times": {"this_calculation": ["VASP, MS2 single point, 4 runs (8 atoms): from 2.6 min (200 k-points, light settings) to 7.0 min (3×3×3 k-mesh, spin-polarised, light settings) on 4 vCPUs (AMD EPYC), summing to 22 min.", "The learned potential PET-OMat, finite-difference Hessian to precondition DFT's relaxation, 2 runs (8 atoms): 10 to 13 s each on 4 vCPUs (AMD EPYC).", "VASP, MS2 relaxation (8 atoms, 5×5×5 k-mesh, 6 steps): 17 min on 4 vCPUs (AMD EPYC).", "VASP, MS2 relaxation (8 atoms, 7×7×7 k-mesh, 3 steps): 5.4 min on 16 vCPUs (AMD EPYC).", "VASP, MS2 single point with band energies (8 atoms, 7×7×7 k-mesh, bands at 94 k-points): 7.2 min on 16 vCPUs (AMD EPYC).", "Together these used 5.9 vCPU-hours."]}}